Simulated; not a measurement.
{"material": "amorphous Ti₈₃Bi₁₇ oxide", "nominal_atomic_percent": {"Bi": 5.83, "O": 65.69, "Ti": 28.47}, "how_its_cells_were_made": "The learned potential PET-MAD-S 1.6 cooled 6 melts of about 102 atoms (starting temperature 2900 to 3400 K) at 64 to 75 K/ps, with its pressure corrected to DFT's, to 45% of their starting temperature, and then to 300 K in a few ps. VASP, in r²SCAN+rVV10 without spin, then relaxed each glass's atoms and volume at 0 K. Springs kept the hot anions from pairing. So fast a quench leaves more disorder than a real glass has, and the composition may really crystallise or unmix.", "cells": 6, "density": {"method": "The volume that VASP's r²SCAN+rVV10 gave after the learned potential's quench.", "known_error": "It was 4% from the measured density (root mean square) in 45 oxide glasses and dense films.", "g_per_cm3": 5.03}, "thermal_conductivity": {"method": "Calculated by the harmonic theory of Allen and Feldman, in r²SCAN+rVV10 without spin, by our plane-wave PAW DFT code. That relaxed each cell's atoms again at its volume, to 0.003 eV/Å, and found its force constants by perturbation theory, at 500 eV and Γ. They were interpolated to 4×4×4 wavevectors, with the long-ranged forces of the Born charges. A mode's diffusivity sums its couplings to the others by the heat flux, and we gave that sum's delta function a Gaussian's standard deviation of 1.1 to 1.2 meV, which is four spacings of the lower half of the modes. The modes have Bose–Einstein statistics, and the structure is frozen at every temperature. Anharmonicity, the long free paths of sound waves, any electrons' heat and a film's interfaces are left out.", "known_error": "It usually reads low, and it failed its check on films. For about 55 bulk oxide glasses at room temperature, it gave a median 0.8 of the measured value, and 0.65 to 1.1 for eight in ten. About a quarter of those were measured as diffusivities, which we multiplied by our own heat capacities. For 19 oxide and nitride films the median was 0.8 too, but that range was 0.5 to 1.6, and it predicted the changes between one laboratory's films no better than assuming none. In–Zn and In–Ga–Zn oxides read 0.45 to 0.75, and no oxide of Hf or Zr could be checked. Other temperatures are nearly unchecked, and the cold values can be much lower still, as Si₃N₄'s was at 100 K.", "numerical_tests": "In tests on three to fourteen oxide cells each, other k-points, a higher cutoff or HSE06 moved the value at 300 K by under 2%. Twice the atoms moved Al₂O₃'s by 2%, and SiO₂'s by −1 ± 8%. VASP's force constants, with our own sum, agreed within 3% in two cells.", "cautions": ["Some of these results are doubtful; see the notes after them."], "at_300_k_w_per_m_k": 1.04, "its_standard_error_over_the_cells": 0.01, "by_cell_at_300_k_w_per_m_k": {"1": 1.03, "2": 1.01, "3": 0.994, "4": 1.04, "5": 1.09, "6": 1.04}, "thermal_diffusivity_at_300_k_mm2_per_s": 0.404, "by_temperature_w_per_m_k": {"100 K": 0.455, "150 K": 0.677, "200 K": 0.839, "250 K": 0.954, "300 K": 1.04, "400 K": 1.14, "500 K": 1.2, "600 K": 1.23}, "notes_on_the_results": {"cautions": ["In cells 3 and 4, some interpolated modes away from Γ are imaginary, and are left out.", "In cell 4, halving or doubling the Gaussian changes the value at 100 K by 10%."]}}, "minimum_thermal_conductivity": {"method": "Cahill and Pohl's formula, for comparison, with the speeds of sound from Voigt's averages of VASP's r²SCAN+rVV10 elastic constants. For those a learned potential proposed how the ions follow a strain.", "known_error": "For about 75 oxides and nitrides, the value at 300 K was a median 1.0 times the measured one, and 0.7 to 1.6 for eight in ten. Such cells' Young's moduli average about a fifth under the measured ones, so the speeds are probably a tenth low.", "longitudinal_and_transverse_speeds_km_per_s": [5.34, 2.82], "at_300_k_w_per_m_k": 1.0, "at_high_temperature_w_per_m_k": 1.2}, "thermodynamics": {"method": "Our harmonic sums over the same r²SCAN+rVV10 modes of our DFT code, at constant volume.", "known_error": "They weren't checked against measurements. They leave out anharmonicity, expansion, the glass transition and the configurational entropy.", "heat_capacity_j_per_g_k": {"100 K": 0.198, "150 K": 0.309, "200 K": 0.396, "250 K": 0.462, "300 K": 0.51, "400 K": 0.571, "500 K": 0.606, "600 K": 0.628}, "vibrational_entropy_at_300_k_j_per_k_and_mole_of_atoms": 18.9, "zero_point_energy_mev_per_atom": 70.5}, "vibrations": {"method": "Our sums over the same harmonic r²SCAN+rVV10 modes and Allen–Feldman diffusivities of our DFT code, with the cells pooled. A participation ratio is 1 where all atoms share a mode's energy equally.", "known_error": "They weren't checked against measurements. In four cells of various glasses, VASP's wavenumbers agreed within about 5 cm⁻¹ (root mean square). So small a cell describes the lowest band poorly, and overstates a localised mode's participation ratio.", "columns": ["per cent of the modes", "their mean diffusivity in mm²/s", "per cent of the conductivity at 300 K", "their mean participation ratio at Γ", "per cent of the infrared intensity at Γ, by the Born charges of every cell"], "by_wavenumber_per_cm": {"0 to 50": [1.9, 0.741, 4.7, 0.08, 0.2], "50 to 100": [6.5, 0.404, 8.6, 0.15, 1.4], "100 to 150": [7.1, 0.476, 10.9, 0.41, 2.5], "150 to 200": [8.4, 0.469, 12.3, 0.45, 4.1], "200 to 250": [8.7, 0.458, 12.0, 0.46, 6.2], "250 to 300": [8.7, 0.431, 10.8, 0.46, 8.7], "300 to 350": [8.4, 0.41, 9.4, 0.46, 11.2], "350 to 400": [7.6, 0.383, 7.5, 0.45, 11.1], "400 to 450": [7.4, 0.353, 6.3, 0.42, 9.1], "450 to 500": [7.0, 0.32, 4.9, 0.4, 9.8], "500 to 550": [6.0, 0.301, 3.6, 0.37, 9.7], "550 to 600": [5.3, 0.296, 2.9, 0.35, 10.0], "600 to 650": [4.4, 0.279, 2.1, 0.32, 5.7], "650 to 700": [2.8, 0.257, 1.1, 0.3, 3.5], "700 to 750": [2.7, 0.282, 1.0, 0.28, 2.1], "750 to 800": [2.8, 0.299, 1.0, 0.25, 2.0], "800 to 850": [2.4, 0.31, 0.8, 0.2, 1.5], "850 to 900": [1.5, 0.2, 0.3, 0.12, 0.8], "900 to 950": [0.4, 0.162, 0.1, 0.08, 0.5]}}, "dielectric_response": {"method": "Perturbation theory in r²SCAN+rVV10 by our DFT code, on a shifted 2×2×2 mesh, with the ions' part from the harmonic modes at Γ. One soft mode can dominate that part in a cell, so these are medians over every cell.", "known_error": "These weren't themselves checked against measurements. In 356 oxide cells both constants were a median 2% above those of a method in VASP, whose static constant erred by about 25% against measured oxides. That one was 1.6 to 1.8 times too high for five of nine films with much La or Zr, and only 0.4 to 0.6 of the four highest measured constants, those of Nb₂O₅, SrTa₂O₆, LaLuO₃ and a bismuth borate.", "electronic_dielectric_constant": 5.74, "static_dielectric_constant": 35.7, "mean_born_charges_e": {"Bi": 4.77, "O": -2.71, "Ti": 5.27}}, "run_times": ["r²SCAN+rVV10 relaxation, perturbation theory with a field and Allen–Feldman sums in our DFT code, 6 runs (99 to 102 atoms): 385 to 682 s each on 16 vCPUs (AMD EPYC)."]}